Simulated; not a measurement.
{"formula": "ZrRhCu", "space_group": "Cmcm", "property": "orbital make-up of the electronic states", "method": {"name": "r²SCAN, with Löwdin's projections of the states", "program": "our DFT code", "known_error": "In our tests on 61 crystals, our DFT code and VASP agreed within 0.05 eV on a centre and 1 point on a share nine times in ten, but another choice of orbitals often changes a share by 10 to 60% of itself, and typically moves a centre by 0.1 eV, or by 0.3 for an early metal's d and 0.7 for a metal's p."}, "notes": ["Our DFT code projects the states on free atoms' orbitals, made orthogonal by Löwdin's method, and our own script averages over energy, so counts and shares are approximate.", "A shell's centre is the mean energy of the middle 80% of its filled states, over all its element's atoms, and its marks are the means around their 10% and 90% points. Its count includes its share of the bonds, so a formally empty shell has one too.", "Energies are from the Fermi level, and states are counted down to −12 eV, or −17 for Zr 4d. A shell may have gaps between its marks, so its centre is a mean and needn't be a level. Weight in a distant band can pull a mark far out, and the centre too.", "Densities of states are of both spins, and are converged to about 5%, except beside narrow peaks and in dips. Those at the Fermi level are averaged over about 0.1 eV, so beside a steep edge they take in its tail.", "The rest of the states lies in shells that aren't named, such as most elements' outer s, or in no orbital, as between the atoms. Most metals' empty p shells aren't projected on, so their neighbours' counts and shares take in part of that weight."], "values": {"filled_shells": {"Zr 4d": {"electrons_per_atom": 2.9, "centre_eV": -2.54, "lower_mark_eV": -4.7, "upper_mark_eV": -0.4}, "Rh 4d": {"electrons_per_atom": 8.4, "centre_eV": -2.93, "lower_mark_eV": -4.5, "upper_mark_eV": -1.5}, "Cu 3d": {"electrons_per_atom": 9.7, "centre_eV": -2.99, "lower_mark_eV": -4.2, "upper_mark_eV": -1.8}}, "states_at_the_fermi_level_per_eV_per_atom": 0.64, "mean_states_per_eV_per_atom_in_ranges_from_the_fermi_level": {"−1.5 to 0 eV": 0.57, "−0.3 to 0 eV": 0.51, "0 to 0.3 eV": 0.63, "0 to 1.5 eV": 0.59}, "shares_at_the_fermi_level_percent": {"Zr 4d": 54, "Rh 4d": 14, "Cu 3d": 9, "the rest": 24}, "states_at_the_fermi_level_per_eV_per_atom_of_its_element": {"Zr 4d": 1.04, "Rh 4d": 0.26, "Cu 3d": 0.16}}, "structure": {"cell": {"a": 4.198, "b": 9.048, "c": 5.087}, "sites": [["Zr", "4c", 0, 0.2921, 0.25], ["Rh", "4c", 0, 0.6015, 0.25], ["Cu", "4a", 0, 0, 0]], "relaxed_in": "r²SCAN", "starting_structure": "a calculated one from the Alexandria database"}, "ground_state": {"method": "r²SCAN", "program": "our DFT code", "energy_above_hull_meV_per_atom": 10, "magnetic_order": "none"}, "notes_on_the_results": {"notes": ["Within 1.5 eV of the Fermi level the density of states, per eV and atom and averaged over about 0.1 eV, is highest (1.16) at the lower end of that range. Within 1.5 eV of the Fermi level it is lowest (0.43) at −1.20 eV."]}, "run_times": {"this_property": ["Our DFT code, r²SCAN single point with density of states (6 atoms, 567 k-points, 3,757-point k-mesh for the density of states): 19 s on 16 vCPUs (AMD EPYC)."]}}